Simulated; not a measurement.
{"subject": "Diffusion of one Sn adatom on bare Ge(100), with buckled dimers (p(2×2))", "series": ["Adatoms on bare Ge(100), with buckled dimers (p(2×2)), in which the adatom changes", "Sn adatoms on bare faces of compounds and semiconductors, in which the substrate changes"], "substrate": "The cell has Ge₅₆H₁₆ and one adatom, in 11.31 × 11.31 Å at 90°, and is 25.2 Å high. The slab was cut from the bulk crystal, with 7 atomic layers and an H-capped back. The lowest 2 layers and their H are held. Its lattice constants are r²SCAN+rVV10's. The p(2×2) buckling stands in for the real face's closely related c(4×2). The clean slab was relaxed in each semilocal method, also from one random shake, after which it distorted by up to 0.13 Å in PBEsol (which lowers the cell by 0.02 eV). Each method keeps its own lowest structure, and the others' began from r²SCAN+rVV10's.", "method": {"r²SCAN+rVV10": "Plane-wave PAW in the DFT code, with a cutoff of 510 eV (the middle of a smooth one), 2 × 2 k-points shifted off Γ, Gaussian smearing of 0.01 eV extrapolated to zero, and a dipole correction. Spin is collinear, with a free moment. Each site and saddle is converged to 0.03 eV/Å on DFT's own forces, and each saddle's DFT curvature along its path is negative or nearly zero, unless a doubt says otherwise. Forces had an SCF tolerance of 1e-6 eV an atom, which is looser than the default. Each energy had the default, and the program's search for lower electronic states.", "rev-vdW-DF2": "Converged in the same way in the same cell, with a cutoff of 510 eV. r²SCAN+rVV10's points didn't give its barriers, so it had a search of its own, from those paths.", "PBEsol": "Converged in the same way in the same cell, with a cutoff of 510 eV. r²SCAN+rVV10's points didn't give its barriers, so it had a search of its own, from those paths.", "HSE06+D3(BJ)": "Single points on r²SCAN+rVV10's structures, at 510 eV, with the search for lower electronic states. D3 has its published weights, under which its coefficients can jump along a path, so the barriers are HSE06's without it. Only each route's highest saddle was repeated.", "search": "The learned potential PET-MAD-S v1.6.0, corrected to this case's 614 r²SCAN+rVV10 points, proposed the structures. From 19 unlike places it found 36 sites and traced 208 paths between sites. Exchange with the surface's atoms isn't covered. Every energy here is DFT's, but which sites a saddle joins, and the stability of each point in other directions, rest on that corrected potential. Routes that stop at a minimum beneath the surface weren't sought.", "left_out": "The energies have no zero-point or thermal part, and no spin–orbit coupling. The cell is neutral, and the surface has no defects but those named."}, "known_errors": ["Against 87 measured barriers on flat faces, mostly of metals, r²SCAN+rVV10's median error is 26% (0.08 eV), more often too high than too low, which misses our mark of 20%. Between cases that share an adatom or a substrate and differ by over 0.1 eV, it has the right order in 169 of 186 pairs, with a mean error of 47% of the mean difference. The measurements have errors too, and those of different laboratories sometimes differ severalfold. Only 9 of them aren't on metals (Ge(001), Si(001), TiO2(110), graphene), and there the median error is 31% (0.09 eV), or 26% in PBEsol.", "Against 26 measured adsorption energies of metal atoms, nearly all on metals, r²SCAN+rVV10's median error is 26% (0.53 eV; always guessing the measured median gives 15%), and it binds too strongly in 21. That misses our mark of 10%.", "A harder search from other starts, begun on another potential, was made for 19 random cases of this sort (4 slower ones, on the less symmetric faces above all, had not ended, and may do worse). It changed 1 of 18 barriers by over 0.03 eV (+0.12 eV), and 3 more had a value in only one of the searches. Rearranged structures are only met by chance, and it met one over 0.1 eV below the usual search's lowest in 4 of those cases. In one its lowest site was 0.1 eV (3%) lower.", "Thicker or wider slabs of this sort weren't tried with an adatom."], "meanings": "An adsorption energy is from the clean slab and the free atom, and is negative where the atom binds. A barrier for hopping is the highest saddle on the lowest route that was found from the adatom's lowest site to a copy of it, less that site's energy. A structure counts as rearranged, and not as a site, if an atom of the slab has left its place, or if the adatom lies over 2 Å below where it would touch the slab from above (by covalent radii).", "doubts": ["Some of these results are doubtful; see the notes after them."], "energies_eV": {"adsorption energy": {"r²SCAN+rVV10": -3.192, "rev-vdW-DF2": -3.128, "PBEsol": -3.343, "HSE06+D3(BJ)": -3.214}}, "not_found": ["rev-vdW-DF2 has no barrier for hopping in the easiest direction, as its search ended with no route whose site and highest saddle it had both matched to converged ones.", "PBEsol has no barrier for hopping in the easiest direction, as its search ended with no route whose site and highest saddle it had both matched to converged ones.", "The barrier for hopping in the easiest direction isn't given in r²SCAN+rVV10 and HSE06, as r²SCAN+rVV10's lowest route runs below the site from which it starts, by 0.15 eV on the corrected potential (though DFT converged no well as deep), so the atom may be trapped on the way. That route's top lies 0.41 and 0.38 eV above the site.", "The barrier for hopping in any other direction isn't given in r²SCAN+rVV10 and HSE06, as r²SCAN+rVV10's lowest route runs below the site from which it starts, by 0.75 eV on the corrected potential (though DFT converged no well as deep), so the atom may be trapped on the way. That route's top lies 0.43 and 0.53 eV above the site."], "agreement_between_methods": ["The adsorption energy spans 0.215 eV among these 4 methods, or 7% of their mean size.", "They agree on the sign of each energy that more than one of them gives."], "sites_and_saddles_in_r²SCAN+rVV10": {"lowest site": {"nearest_neighbours_A": "1 Ge at 2.68, 1 Ge at 2.77, 1 Ge at 2.82", "height_over_the_clean_slab's_outermost_atom_A": 0.79, "most_displaced_atom_of_the_slab": "Ge, by 0.51 Å", "adatom's_Bader_charge_e": 0.43, "adatom's_Hirshfeld_moment_muB": 0.0, "highest_filled_and_lowest_empty_level_at_the_sampled_k_points_from_the_vacuum_eV": {"r²SCAN+rVV10": [-4.85, -4.38], "HSE06+D3(BJ)": [-4.93, -4.14]}, "atoms_around_the_adatom_A": "Sn 0.00 0.00 0.00; Ge 0.07 2.43 -1.14; Ge -2.53 -0.39 -1.07; Ge -0.76 0.54 -2.66; Ge 2.27 -2.32 -2.40; Ge 0.76 -0.98 -3.84"}, "saddle of the hop in the easiest direction, whose barrier isn't given": {"energy_over_the_lowest_site_eV": 0.409, "nearest_neighbours_A": "1 Ge at 2.52, 1 Ge at 2.88", "height_over_the_clean_slab's_outermost_atom_A": 0.33, "most_displaced_atom_of_the_slab": "Ge, by 0.56 Å", "adatom's_Bader_charge_e": 0.47, "adatom's_Hirshfeld_moment_muB": 0.0, "highest_filled_and_lowest_empty_level_at_the_sampled_k_points_from_the_vacuum_eV": {"r²SCAN+rVV10": [-4.88, -4.37], "HSE06+D3(BJ)": [-4.97, -4.13]}, "adatom's_rough_share_of_the_motion_along_the_path": 0.89, "atoms_around_the_adatom_A": "Sn 0.00 0.00 0.00; Ge -1.30 2.07 -0.61; Ge -2.09 -0.18 -1.97; Ge 2.69 -2.03 -0.34; Ge 0.81 2.80 -1.91; Ge 0.99 -2.97 -1.96; Ge -0.58 -1.60 -3.33; Ge -3.79 -1.15 -0.37; Ge 3.66 -0.31 -1.93; Ge 2.26 1.26 -3.26"}, "saddle of the hop in another direction, whose barrier isn't given": {"energy_over_the_lowest_site_eV": 0.427, "nearest_neighbours_A": "1 Ge at 2.67, 1 Ge at 2.73, 1 Ge at 2.86", "height_over_the_clean_slab's_outermost_atom_A": 0.92, "most_displaced_atom_of_the_slab": "Ge, by 0.93 Å, with its neighbours 2 Ge at 2.45, 1 Ge at 2.52 Å", "adatom's_Bader_charge_e": 0.39, "adatom's_Hirshfeld_moment_muB": 0.26, "highest_filled_and_lowest_empty_level_at_the_sampled_k_points_from_the_vacuum_eV": {"r²SCAN+rVV10": [-4.86, -4.7], "HSE06+D3(BJ)": [-4.87, -4.54]}, "adatom's_rough_share_of_the_motion_along_the_path": 0.2, "atoms_around_the_adatom_A": "Sn 0.00 0.00 0.00; Ge 2.19 0.65 -1.39; Ge -0.42 -2.24 -1.51; Ge 0.34 -0.20 -2.83; Ge 3.95 -1.25 -0.99; Ge -1.27 1.25 -3.98; Ge 1.25 -4.13 -0.90"}, "other site 1": {"energy_over_the_lowest_site_eV": 0.109, "nearest_neighbours_A": "1 Ge at 2.74, 1 Ge at 2.75, 1 Ge at 2.86, 1 Ge at 2.87", "height_over_the_clean_slab's_outermost_atom_A": 0.69, "most_displaced_atom_of_the_slab": "Ge, by 1.24 Å, with its neighbours 1 Ge at 2.49, 1 Ge at 2.50, 1 Ge at 2.53, 1 Sn at 2.87 Å", "adatom's_Bader_charge_e": 0.37, "adatom's_Hirshfeld_moment_muB": 0.0, "highest_filled_and_lowest_empty_level_at_the_sampled_k_points_from_the_vacuum_eV": {"r²SCAN+rVV10": [-4.79, -4.42]}, "atoms_around_the_adatom_A": "Sn 0.00 0.00 0.00; Ge 2.37 0.54 -1.25; Ge -0.24 -2.42 -1.28; Ge 0.67 -0.55 -2.73; Ge -1.66 1.85 -1.44; Ge -0.93 1.00 -3.71"}, "other site 2": {"energy_over_the_lowest_site_eV": 0.575, "nearest_neighbours_A": "1 Ge at 2.50, 1 Ge at 2.98, 1 Ge at 2.99", "height_over_the_clean_slab's_outermost_atom_A": 0.06, "most_displaced_atom_of_the_slab": "Ge, by 1.09 Å, with its neighbours 3 Ge at 2.51 Å", "adatom's_Bader_charge_e": 0.43, "adatom's_Hirshfeld_moment_muB": 0.0, "highest_filled_and_lowest_empty_level_at_the_sampled_k_points_from_the_vacuum_eV": {"r²SCAN+rVV10": [-4.98, -4.29]}, "atoms_around_the_adatom_A": "Sn 0.00 0.00 0.00; Ge 1.76 -1.76 -0.22; Ge 2.45 0.46 -1.64; Ge -0.47 -2.45 -1.64; Ge 0.96 1.90 -3.05; Ge -1.90 -0.96 -3.05; Ge -0.53 3.39 -1.72; Ge -3.39 0.53 -1.72; Ge -2.75 2.74 -0.89"}}, "in_the_other_searches": {"rev-vdW-DF2": {"lowest site": {"nearest_neighbours_A": "2 Ge at 2.78, 1 Ge at 2.89, 1 Ge at 2.93", "size_of_the_adatom's_moment_muB": 0.0}}, "PBEsol": {"lowest site": {"nearest_neighbours_A": "1 Ge at 2.74, 1 Ge at 2.75, 2 Ge at 2.87", "size_of_the_adatom's_moment_muB": 0.0}}}, "clean_surface": {"band_edges_on_a_Γ_centred_2x2_mesh_from_the_vacuum_eV": {"r²SCAN+rVV10": [-4.95, -4.65], "HSE06+D3(BJ)": [-5.05, -4.41]}, "the_same_at_the_k_points_of_the_adatom's_runs,_which_can_miss_the_edges": {"r²SCAN+rVV10": [-5.0, -4.58], "HSE06+D3(BJ)": [-5.1, -4.34]}}, "free_atom": {"moment_muB": {"r²SCAN+rVV10": 2.0, "rev-vdW-DF2": 2.0, "PBEsol": 2.0, "HSE06+D3(BJ)": 2.0}, "has_fractional_occupations_in": ["rev-vdW-DF2", "PBEsol"]}, "notes_on_the_results": {"doubts": ["The search in r²SCAN+rVV10 ended with a site or path that DFT hadn't converged and that might change a barrier.", "The search in r²SCAN+rVV10 and PBEsol stopped at its limit of paths or time, with rival routes untraced, so a barrier may be too high.", "At the saddle of the hop in another direction an atom far from the adatom has moved by 0.9 Å, so its energy probably depends on the cell's size."]}, "run_times": ["r²SCAN+rVV10 relaxation of a clean slab (72 atoms): 146 s on 16 vCPUs (AMD EPYC).", "search for sites and paths on the learned potential PET-MAD-S v1.6.0 (73 atoms): 1,625 s on 8 vCPUs (AMD EPYC).", "r²SCAN+rVV10 single points that steer the search in the DFT code, 117 runs (73 atoms): 12 to 39 s each on one H100.", "search for sites and paths on the learned potential PET-MAD-S v1.6.0, corrected to the DFT points so far, 20 runs (73 atoms): 1,485 to 11,590 s each on 16 vCPUs (AMD EPYC, Intel Xeon).", "r²SCAN+rVV10 points that settle a minimum, and its search for lower states, in the DFT code, 4 runs (73 atoms): 41 to 84 s each on one H100.", "r²SCAN+rVV10 points that settle a saddle, and its search for lower states, in the DFT code, 49 runs (73 atoms): 39 to 194 s each on one H100.", "r²SCAN+rVV10 single point of a clean slab, with the search for lower states, in the DFT code (72 atoms): 133 s on 16 vCPUs (AMD EPYC).", "r²SCAN+rVV10 states of a free atom in the DFT code (1 atoms): 259 s on 8 vCPUs (AMD EPYC).", "r²SCAN+rVV10 single point of a clean slab, for its band edges, in the DFT code (72 atoms): 8 s on one H100.", "r²SCAN+rVV10 single points for the adatom's vibrations in the DFT code, 2 runs (73 atoms): 18 to 19 s each on one H100.", "rev-vdW-DF2 relaxation of a clean slab, 2 runs (72 atoms): 37 to 147 s each on 16 vCPUs (AMD EPYC).", "rev-vdW-DF2 single point of a clean slab, with the search for lower states, in the DFT code (72 atoms): 95 s on 16 vCPUs (AMD EPYC).", "rev-vdW-DF2 states of a free atom in the DFT code (1 atoms): 86 s on 8 vCPUs (AMD EPYC).", "rev-vdW-DF2 points that settle a saddle, and its search for lower states, in the DFT code, 6 runs (73 atoms): 37 to 98 s each on one H100.", "rev-vdW-DF2 points that settle a minimum, and its search for lower states, in the DFT code, 3 runs (73 atoms): 36 to 51 s each on one H100.", "rev-vdW-DF2 single points that steer the search in the DFT code, 12 runs (73 atoms): 17 to 28 s each on one H100.", "PBEsol relaxation of a clean slab, 2 runs (72 atoms): 24 to 127 s each on 16 vCPUs (AMD EPYC).", "PBEsol single point of a clean slab, with the search for lower states, in the DFT code (72 atoms): 81 s on 16 vCPUs (AMD EPYC).", "PBEsol states of a free atom in the DFT code (1 atoms): 78 s on 8 vCPUs (AMD EPYC).", "PBEsol points that settle a saddle, and its search for lower states, in the DFT code, 6 runs (73 atoms): 38 to 48 s each on one H100.", "PBEsol points that settle a minimum, and its search for lower states, in the DFT code, 3 runs (73 atoms): 28 to 46 s each on one H100.", "PBEsol single points that steer the search in the DFT code, 12 runs (73 atoms): 15 to 22 s each on one H100.", "HSE06+D3(BJ) single point of a clean slab, with the search for lower states, in the DFT code (72 atoms): 41 s on one H200.", "HSE06+D3(BJ) states of a free atom in the DFT code (1 atoms): 126 s on 8 vCPUs (AMD EPYC).", "HSE06+D3(BJ) single point of a clean slab, for its band edges, in the DFT code (72 atoms): 12 s on one H200.", "HSE06+D3(BJ) single points, with the search for lower states, in the DFT code (73 atoms): 126 s on one H100."]}